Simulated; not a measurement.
{"formula": "MgZn2O3", "space_group": "Imm2", "property": "self-trapping of a carrier as a small polaron", "of": {"carrier": "hole"}, "method": {"name": "r²SCAN supercell at one k-point, searched from several distortions in PBEsol, with the carrier's self-interaction avoided by taking its energy from an orbital of the distorted, neutral cell and its forces from a run with a twentieth of it", "program": "VASP 6.6.1, with our DFT code for the permittivities", "known_error": "In 34 cases in oxides and halides, of which only three were free holes, it agreed with measurement on whether a carrier traps itself."}, "notes": ["The supercell has 54 atoms, and its images lie 9.6 Å apart. In that cell, at one mean-value k-point, away from Γ, VASP relaxed three starting distortions with PBEsol, in which none bound the hole, and then the likeliest of them with r²SCAN. In r²SCAN, at that k-point, the undistorted cell's highest filled orbital is 68% on O and 31% on Zn, counting only what lies within spheres about the atoms.", "A starting distortion around a single atom was calculated for O and Zn, and for no other element. The valence-band top is mixed with Zn's 3d levels, which r²SCAN puts too high. That favours a free hole, so a hole that would trap itself may have been missed.", "The remaining notes are on the crystal's structure and ground state.", "The gap of an oxide of Zn, Cd, In or tetravalent Sn in r²SCAN is often half the real one."], "values": {"trapping_energy_eV": 0.0}, "structure": {"cell": {"a": 3.231, "b": 9.662, "c": 4.536}, "sites": [["Mg", "2a", 0, 0, 0], ["Zn", "4d", 0, 0.3333, 0.9961], ["O", "2b", 0, 0.5, 0.7443], ["O", "4d", 0, 0.1656, 0.7481]], "relaxed_in": "r²SCAN", "starting_structure": "a calculated one from the Alexandria database"}, "ground_state": {"method": "r²SCAN", "program": "our DFT code", "energy_above_hull_meV_per_atom": 47, "magnetic_order": "none"}, "notes_on_the_results": {"notes": ["No self-trapped hole was found. From the likeliest starting structure it spread too far to count as localised in both functionals, even when the forces that it exerts on the atoms were artificially increased. So the trapping energy is given as 0. A large polaron, wider than the cell, isn't ruled out."]}, "run_times": {"this_property": ["Our DFT code, r²SCAN single point (6 atoms, 128 k-points): 6 s on 4 vCPUs (AMD EPYC).", "Our DFT code, r²SCAN DFPT Γ-point phonons, permittivity and Born charges with their ground state (6 atoms, 192 k-points, further k-points of its own for the field's response): 48 s on 4 vCPUs (Intel Xeon 6975P-C).", "pydefect, finite-size charge corrections, 3 runs: 2 to 3 s each on 4 vCPUs (AMD EPYC), summing to 7 s."]}}